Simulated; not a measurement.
{"formula": "CoRu3", "space_group": "P6_3/mmc", "property": "electron–phonon coupling and superconductivity", "method": {"name": "An attempt at harmonic phonons and their coupling to the electrons by linear response in r²SCAN, without spin–orbit coupling, and then at the isotropic Eliashberg equations, with an assumed μ* of 0.13, the conventional value (arXiv:cond-mat/9604124), which we take at the phonons' root mean square energy", "program": "dft", "known_error": "In our tests on 39 superconductors it gave 0.3 to 5.5 times the measured transition temperature, and typically 1.3 times, on 20 its λ was typically 1.5 times the value inferred from experiment, and a few metals that hardly superconduct, or don't, got transitions of up to 12 K."}, "notes": ["The remaining notes are on the crystal's structure and ground state.", "r²SCAN puts the magnetic metals Cr, Fe and Co too low in energy beside many of their compounds, so one that has been made can seem unstable, most of all where that element is among its competing phases.", "r²SCAN can give a metal moments that are too large, or that the real one lacks, and can choose the wrong order."], "caution": "Some of these results are doubtful; see the notes after them.", "values": {"electron_phonon_coupling_lambda": null, "superconducting_temperature_K": null}, "structure": {"cell": {"a": 5.31, "c": 4.185}, "sites": [["Co", "2c", "1/3", "2/3", 0.25], ["Ru", "6h", 0.8295, 0.659, 0.25]], "relaxed_in": "r²SCAN", "starting_structure": "a calculated one from the Open Quantum Materials Database"}, "ground_state": {"method": "r²SCAN", "program": "dft", "energy_above_hull_meV_per_atom": 128, "magnetic_order": "antiferromagnetic"}, "notes_on_the_results": {"notes": ["No value is given. The ground state has moments, which a run in PBEsol didn't keep, and this calculation is of the crystal without them.", "The run's numbers follow all the same. They may be far off.", "The DFT code relaxed the crystal again in r²SCAN, where its volume is 1.0% smaller. Linear response gave its harmonic phonons and their coupling to the electrons, on a mesh that stands for a supercell 13 Å wide. The electrons' smearing of 0.4 eV, with which the phonons were calculated, can hide a weak charge-density wave. For the sums over the Fermi surface, the phonons and their coupling were interpolated onto a much denser mesh.", "Coupling: λ = 0.49, with 0.92 states per eV per atom at r²SCAN's Fermi level. The phonons that couple have a logarithmic mean of 22.8 meV and a root mean square of 24.2 meV, so λ⟨ω²⟩ = 285 meV². That product goes inversely as the mass of the atoms that move, so it weighs light atoms most, and compares the strength of scattering only between crystals of like masses. The highest phonon is 37.8 meV.", "Phonons under 23.8 meV give half of λ. By wavevector, the 45% of the zone that couples most strongly gives half. The three lowest of the 24 branches give 16%. By the atoms that move, Co gives 0.11 and Ru gives 0.37.", "Transition: the isotropic Eliashberg equations give 1.6 K with an assumed repulsion of μ* = 0.13 at the phonons' root mean square energy, 2.8 K with 0.10 and 0.77 K with 0.16. McMillan's formula gives 1.7 K, and Allen and Dynes's 1.8 K.", "The anisotropic equations, which let the gap vary over the Fermi surface as it can in a clean crystal, and follow the density of states away from the Fermi level, give 1.7 K. At a quarter of that temperature, the middle 90% of the states at the Fermi level have gaps of 0.21 to 0.30 meV, a spread of 38% of their mean.", "The coupling makes the electrons 1 + λ = 1.49 times as heavy, and with that their heat capacity over the temperature is γ = 12.89 mJ/(mol K²) per formula unit. The bands alone give a plasma energy of E = 6.6 eV and a Fermi speed of v = 0.48 × 10⁶ m/s, in the mean over directions. Without defects, the London penetration depth is then ħc√(1 + λ)/E = 36 nm. Mitrović's fit gives a superconducting gap of Δ = 0.24 meV for the isotropic transition, and so a coherence length of ħv/(πΔ(1 + λ)) = 282 nm.", "With an eighth of the points on the mesh for the Fermi surface, λ comes out within 1%, and the transition within 0.1 K. The full mesh's density of states is within 3% of the converged one. The phonons' own mesh wasn't refined. The phonons were calculated directly at none of the wavevectors that would double the primitive cell, so an instability there could be missed."]}, "run_times": {"this_property": ["r²SCAN single point, 2 runs (8 atoms): 5 s (150 k-points) and 33 s (1,200 k-points) on 4 vCPUs (Intel Xeon).", "r²SCAN relaxation (8 atoms, 441 k-points, 5 steps): 12 s on 4 vCPUs (Intel Xeon).", "r²SCAN DFPT electron–phonon coupling with its ground state, Boltzmann resistivity and Eliashberg equations (8 atoms, 9×9×9 k-mesh, 3×3×3 q-mesh, 20×20×20 fine k- and q-mesh): 9.1 min on 60 vCPUs (AMD EPYC).", "Together these used 9.1 vCPU-hours."]}}